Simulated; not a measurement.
{"formula": "MgFeF6", "space_group": "P-1", "property": "electronic permittivity and Born charges", "method": {"name": "HSE06 perturbation theory, with the ions held, on the structure from r²SCAN+U (U = 2.5 eV on Fe), in its magnetic order", "program": "dft", "known_error": "In our tests of HSE06 on 15 magnetic insulators, beside four in which it gave no value or didn't finish, the electronic permittivity was typically 6% from the measured one, and no crystal's mean error was much over 10%, except in two compounds of Eu, whose values were 20 and 51% too high."}, "notes": ["The indices and the reflectance, at normal incidence, hold well below the gap and above the vibrations, and the polarisability is by Clausius and Mossotti's relation. A single permittivity is a mean over directions, and the single index and the reflectance follow from the mean electronic permittivity. The principal indices are listed lowest first, and the birefringence is their spread.", "Tensors have x along a and y in the plane of a and b, and a Born tensor is that of the atom at its site's listed position, with a row for each direction of the field. An element's sites are numbered in the structure's order.", "The structure's stability wasn't tested in HSE06.", "The remaining notes are on the crystal's structure and ground state.", "In our tests on five chlorides and bromides, the gap in r²SCAN with a U was up to 1.5 eV too narrow. We have tested no fluoride, whose gap may be several eV too narrow.", "r²SCAN+U can choose the wrong magnetic order, or give one to a crystal that really has none.", "With a U, an order of the d orbitals can distort a crystal far more than it really does."], "caution": "Some of these results are doubtful; see the notes after them.", "values": {"electronic_permittivity": 2.57, "refractive_index": 1.6, "principal_refractive_indices": [1.545, 1.624, 1.639], "birefringence": 0.095, "reflectance_below_the_gap": 0.054, "electronic_polarisability_Å3_per_formula_unit": 7.87, "electronic_permittivity_tensor": [[2.59, 0.1, -0.05], [0.1, 2.52, 0.11], [-0.05, 0.11, 2.61]], "born_charges_e": [{"site": "Mg", "mean": 2.58, "tensor": [[2.4, 0.6, -0.11], [-0.48, 2.57, 0.08], [-0.16, 0, 2.77]]}, {"site": "Fe", "mean": 3.61, "tensor": [[3.63, -0.27, 0.08], [0.12, 3.6, -0.04], [0.05, -0.1, 3.6]]}, {"site": "F1", "mean": -0.98, "tensor": [[-1.31, -0.29, 0.7], [-0.17, -0.6, 0.25], [0.64, 0.31, -1.03]]}, {"site": "F2", "mean": -1.14, "tensor": [[-1.17, 0.34, -0.48], [0.43, -1.09, 0.4], [-0.46, 0.4, -1.16]]}, {"site": "F3", "mean": -0.97, "tensor": [[-0.53, -0.22, -0.21], [-0.08, -1.39, -0.66], [-0.12, -0.67, -1.0]]}]}, "structure": {"cell": {"a": 4.94, "b": 4.984, "c": 5.225, "alpha": 63.48, "beta": 62.36, "gamma": 61.61}, "sites": [["Mg", "1a", 0, 0, 0], ["Fe", "1h", 0.5, 0.5, 0.5], ["F", "2i", 0.1473, 0.3828, 0.7374], ["F", "2i", 0.2539, 0.862, 0.2518], ["F", "2i", 0.3889, 0.7343, 0.7356]], "relaxed_in": "r²SCAN+U (U = 2.5 eV on Fe)", "starting_structure": "a calculated one from the Materials Project"}, "ground_state": {"method": "r²SCAN+U", "program": "dft", "energy_above_hull_meV_per_atom": 23, "magnetic_order": "antiferromagnetic"}, "notes_on_the_results": {"notes": ["Where the gap without exact exchange is narrow or closed, as it is here, HSE06's electronic permittivity can be far off.", "The remaining notes are on the crystal's structure and ground state.", "The crystal's relaxation began in space group R-3 with 8 atoms in the primitive cell, and didn't keep that symmetry."]}, "run_times": {"this_property": ["HSE06 single point (16 atoms, 48 k-points, spin-polarised): 5.6 min on 16 vCPUs (Intel Xeon).", "HSE06 DFPT permittivity and Born charges with their ground state (16 atoms, 48 k-points, further k-points of its own for the field's response, spin-polarised): 15 min on 32 vCPUs (Intel Xeon).", "Together these used 9.6 vCPU-hours."]}}